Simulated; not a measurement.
{"formula": "Y3Co4Si4", "space_group": "I-43m", "property": "relaxed structure and formation energy", "method": {"name": "r²SCAN", "program": "dft", "known_error": "On magnetic metals in our tests, it missed measured formation enthalpies by 0.08 eV per atom and volumes by 2% on average. Its competing phases and elements may have used any of our builds. Put on one zero, their energies agreed within 0.13 meV per atom in nine of ten, but about one magnetic run in fifty ended in another state."}, "notes": ["A learned potential took the relaxation's first steps, and DFT finished it. No distortion of lower symmetry was looked for, except any that an order of spins or orbitals brings, so the crystal may be unstable against one.", "In our tests the cohesive energies of 22 transition metals missed by 0.4 eV per atom on average, and a compound carries its elements' errors in proportion.", "The states at the Fermi level are averaged over about 0.1 eV.", "The formation energy is relative to hcp Y (ferromagnetic in r²SCAN, unlike the real metal; the moments lower that metal by about 40 meV per Y atom), ferromagnetic fcc Co (lower in r²SCAN than its usual form) and diamond Si.", "Our list of phases has no other structure of this formula, so none was compared.", "r²SCAN puts the magnetic metals Cr, Fe and Co too low in energy beside many of their compounds, so one that has been made can seem unstable, most of all where that element is among its competing phases. In our tests, the formation energies of CoSb, Co₂P, Zr₂Co, HfCo₂, FeGe, FeSi and Cr₃Si lay about 0.1 to 0.2 eV per atom above measured ones, but those of Pt's alloys with Cr or Fe (CrPt₃, FePt, FePt₃ and Fe₃Pt) lay about as far below.", "r²SCAN can give a metal moments that are too large, or that the real one lacks, and can choose the wrong order."], "structure": {"cell": {"a": 7.085}, "sites": [["Y", "6b", 0, 0.5, 0.5], ["Co", "8c", 0.1319, 0.1319, 0.1319], ["Si", "8c", 0.3124, 0.3124, 0.3124]], "relaxed_in": "r²SCAN", "before_relaxation": {"source": "a calculated one from the Alexandria database", "space_group": "I-43m", "cell": {"a": 7.104}, "sites": [["Y", "6b", 0, 0.5, 0.5], ["Co", "8c", 0.1311, 0.1311, 0.1311], ["Si", "8c", 0.311, 0.311, 0.311]]}}, "values": {"formation_energy_eV_per_atom": -0.683, "energy_above_hull_meV_per_atom": 51, "cohesive_energy_eV_per_atom": 5.22, "band_gap_eV": 0.0, "states_at_fermi_level_per_eV_per_atom": 0.39, "unenhanced_sommerfeld_coefficient_mJ_per_K2_per_mol_of_atoms": 0.91, "density_g_per_cm3": 5.74, "volume_Å3_per_atom": 16.17, "magnetic_order": "antiferromagnetic", "kind_of_order_is_decided_in_this_method": true, "net_moment_μB_per_formula_unit": 0.0, "dimensions_of_bonding": 3, "is_polar": false, "nearest_neighbours_Å": {"Co–Si": 2.22, "Y–Si": 2.9}, "neighbours": {"Y": "8 Si (4 at 2.90 and 4 at 3.40 Å), 4 Co at 2.92 Å and 4 Y at 3.54 Å", "Co": "4 Si (1 at 2.22 and 3 at 2.33 Å), 3 Co at 2.64 Å and 3 Y at 2.92 Å", "Si": "4 Co (1 at 2.22 and 3 at 2.33 Å) and 6 Y (3 at 2.90 and 3 at 3.40 Å)"}, "shortest_distances_of_other_pairs_Å": {"Si–Si": 3.76}, "lowest_mixture_of_other_formulas": [{"formula": "YCoSi", "space_group": "P4/nmm", "share_of_atoms": 0.545, "formation_energy_eV_per_atom": -0.712, "structure_is_by_analogy": true}, {"formula": "YCo2Si2", "space_group": "I4/mmm", "share_of_atoms": 0.455, "formation_energy_eV_per_atom": -0.76, "structure_is_from": "the Materials Project"}], "energy_above_that_mixture_meV_per_atom": 51}, "notes_on_the_results": {"notes": ["The hull is built from a list of measured and predicted phases of these elements, in the same method. Most of those were relaxed by a learned potential and then loosely by DFT, which in a few left the potential's cell as it was. Where a further search of such a phase's structure and magnetic order ended lower and lowers the hull, that result counts."]}, "run_times": {"relaxation_and_ground_state": ["The learned potential PET-OMat, first guess at the structure, which DFT may not use (11 atoms): 8 s on 4 vCPUs (AMD EPYC).", "r²SCAN single point, 7 runs: from 15 s (22 atoms, 128 k-points, spin-polarised, light settings) to 76 s (11 atoms, 8×8×8 k-mesh, spin-polarised) on 4 vCPUs, summing to 4.6 min.", "r²SCAN single point, 4 runs (spin-polarised): from 16 s (22 atoms, 256 k-points) to 35 s (22 atoms, 128 k-points, light settings) on 16 vCPUs (Intel Xeon), summing to 1.7 min.", "r²SCAN relaxation, 2 runs (spin-polarised, 5 steps): 12 s (11 atoms, 6×6×6 k-mesh) and 31 s (22 atoms, 108 k-points) on 16 vCPUs (Intel Xeon).", "r²SCAN single point (22 atoms, 128 k-points, spin-polarised, light settings): 3.3 min on 16 vCPUs (Intel Xeon).", "r²SCAN single point with band energies (22 atoms, 256 k-points, bands at 48 k-points, spin-polarised): 43 s on 16 vCPUs (Intel Xeon).", "Together these used 2.0 vCPU-hours."]}}